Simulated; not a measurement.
{"formula": "YRhPtSi2", "space_group": "P4/nmm", "property": "surface energy and work function", "of": {"face": "(0 0 1)", "terminations": ["Si, with 2 Rh at 1.25 Å beneath it as cut", "Y, with Pt at 1.18 Å beneath it as cut"]}, "method": {"name": "r²SCAN on a slab", "program": "dft", "known_error": "In our r²SCAN tests, work functions were 0.2 eV too low on average and up to 0.7 (37 faces of 16 crystals), and five elements' mean surface energies within 21% of measurement; compounds' are untested."}, "notes": ["The surface stress is rough: in our test on one face of a metal, it went from 0.8 to 1.9 N/m with the mesh and the thickness.", "The cut breaks 23.7 Y–Rh (3.23 Å), 23.7 Y–Si (3.16 Å) and 5.9 Pt–Si (2.42 Å) bonds per nm², for the two new faces together.", "The slab's two sides differ, so its energy and stress are their means, and any pair of numbers is in the order of the terminations.", "The slab is bare and stoichiometric. A learned potential (PET-OMat) chose its cut and starting positions, from which r²SCAN relaxed it, with its middle held. A reconstruction may have been missed, and no other thickness was tried.", "The values leave out spin–orbit coupling."], "structure": {"origin_choice": 2, "cell": {"a": 4.107, "c": 9.921}, "sites": [["Y", "2c", 0.25, 0.25, 0.2517], ["Rh", "2a", 0.75, 0.25, 0], ["Pt", "2c", 0.25, 0.25, 0.6297], ["Si", "2b", 0.75, 0.25, 0.5], ["Si", "2c", 0.25, 0.25, 0.8736]], "relaxed_in": "r²SCAN", "starting_structure": "a guess, made by putting other elements into another crystal's structure, and relaxing or resizing it with learned potentials", "slab": {"atoms": 20, "thickness_A": 19.8, "surface_cell": {"a": 4.11, "b": 4.11, "gamma": 90.0}}}, "values": {"mean_surface_energy_J_per_m2": 1.74, "work_function_eV": [4.91, 2.8], "mean_tensile_surface_stress_averaged_over_directions_N_per_m": 0.2, "outer_atoms_move_out_from_slab_middle_A": [{"Si": -0.17}, {"Y": -0.23}]}, "ground_state": {"method": "r²SCAN", "program": "dft", "energy_above_hull_meV_per_atom": 0, "magnetic_order": "none"}, "notes_on_the_results": {"notes": ["Another cut of this face gives 1.94 J/m², as the mean of its two sides."]}, "run_times": {"this_property": ["The learned potential PET-OMat, first guess at the structure, which DFT may not use (10 atoms): 7 s on 4 vCPUs (AMD EPYC).", "The learned potential PET-OMat, screening and relaxations of candidate slabs, 3 runs (at most 112 atoms): from 28 s (1 face) to 3.9 min (13 faces) on 16 vCPUs (AMD EPYC), summing to 5.1 min.", "r²SCAN relaxation in a fixed cell, 4 runs (cell with vacuum): from 13 s (20 atoms, 81 k-points, 4 steps) to 89 s (50 atoms, 28 k-points, 6 steps) on 16 vCPUs, summing to 2.6 min.", "r²SCAN single point, 7 runs: from 7 s (10 atoms, 1,372 k-points) to 56 s (50 atoms, 50 k-points, cell with vacuum) on 16 vCPUs, summing to 3.1 min.", "Together these used 2.9 vCPU-hours.", "These runs were for 4 cuts of its faces together."]}}